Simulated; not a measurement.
{"formula": "K3Ag2ZnF9", "space_group": "C2/m", "property": "altermagnetism and spin splitting", "method": {"name": "r²SCAN", "program": "dft", "known_error": "Its classing of a given order agreed with a second analysis for all 137 antiferromagnets in our tests, so it is as sure as the calculated order and structure."}, "notes": ["These values belong to the calculated collinear order, which may well not be the real one, and another order would have others.", "In the calculated order, spins are opposed in all of the Ag–Ag pairs at 4.24 Å and in none at 4.34 Å. The real crystal's pattern can be another.", "The remaining notes are on the crystal's structure and ground state.", "r²SCAN can choose the wrong magnetic order, or give one to a crystal that really has none."], "caution": "The crystal's structure or ground state is in some doubt; see the notes after the results.", "structure": {"cell": {"a": 10.316, "b": 5.994, "c": 7.338, "beta": 90.94}, "sites": [["K", "2a", 0, 0, 0], ["K", "4i", 0.3338, 0, 0.3352], ["Ag", "4i", 0.3349, 0, 0.8244], ["Zn", "2c", 0, 0, 0.5], ["F", "2b", 0, 0.5, 0], ["F", "4e", 0.25, 0.25, 0], ["F", "4i", 0.1687, 0, 0.6424], ["F", "8j", 0.0689, 0.2354, 0.3364]], "relaxed_in": "r²SCAN", "starting_structure": "a calculated one from the Alexandria database"}, "values": {"is_altermagnet": false, "largest_spin_moment_within_a_sphere_μB": 0.41}, "ground_state": {"method": "r²SCAN", "program": "dft", "energy_above_hull_meV_per_atom": 16, "magnetic_order": "antiferromagnetic"}, "notes_on_the_results": {"notes": ["It isn't an altermagnet, since a translation takes one spin's atoms to the other's, which makes the two spins' bands the same at every k-point. None of the orders that were searched is one.", "The remaining notes are on the crystal's structure and ground state.", "The crystal's relaxation began in space group P-3m1 with 15 atoms in the primitive cell, and didn't keep that symmetry.", "Without a U, the gap in r²SCAN of a compound with moments on an open d shell can be several times too narrow."]}}